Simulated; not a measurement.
{"formula": "V3Se4", "space_group": "C2/m", "property": "magnetic ground state among collinear orders", "method": {"name": "r²SCAN", "program": "dft", "known_error": "On metals of V to Ni other than oxides and halides in our tests, it told rightly whether a magnet has a net moment or is an antiferromagnet in 82 of 96, made strong magnets' net moments 14% too large on average, and gave moments to 13 of 22 that have no magnetic order. Its competing phases and elements may have used any of our builds. Put on one zero, their energies agreed within 0.13 meV per atom in nine of ten, but about one magnetic run in fifty ended in another state."}, "notes": ["The moments are spins alone, and a site's is that within a sphere whose radius is about 0.4 of its atom's shortest bond.", "A label such as V1 counts that element's sites, in the structure's order.", "Plain r²SCAN's moments in the antiferromagnetic metals that we tested were about right where the measured ones are large, but 1 to 2 μB too high where those are about 2 μB or less. Plain r²SCAN also gives moments, small or large, to many metals that have no magnetic order.", "r²SCAN's large moments on V made several metals' volumes over 5% too large in our tests."], "caution": "Some of these results are doubtful; see the notes after them.", "values": {"magnetic_order": "antiferromagnetic", "kind_of_order_is_decided_in_this_method": true, "net_moment_μB_per_formula_unit": 0.0, "site_moments_μB": {"V1": [2.0, -2.0], "V2": [1.89, -1.89], "Se1": [0.06, -0.06]}, "list_of_orders": [{"order": "the ground state's order (spins opposed in none of the V1–V2 pairs at 3.06 Å, half of the V2–V2 pairs at 3.34 Å and all at 5.67 Å)", "energy_meV_per_magnetic_atom": -33}, {"order": "spins opposed in none of the V1–V2 pairs at 3.06 Å, half of the V2–V2 pairs at 3.34 Å and none at 5.67 Å", "energy_meV_per_magnetic_atom": -30}, {"order": "spins opposed in none of the V1–V2 pairs at 3.06 Å, all of the V2–V2 pairs at 3.34 Å and all at 5.67 Å", "energy_meV_per_magnetic_atom": -4.0}, {"order": "parallel spins", "energy_meV_per_magnetic_atom": 0}, {"order": "spins opposed in all of the V1–V2 pairs at 3.06 Å, half of the V2–V2 pairs at 3.34 Å and all at 5.67 Å", "energy_meV_per_magnetic_atom": 12.8}]}, "structure": {"cell": {"a": 13.622, "b": 3.601, "c": 6.352, "beta": 119.38}, "sites": [["V", "2a", 0, 0, 0], ["V", "4i", 0.2569, 0, 0.2226], ["Se", "4i", 0.1147, 0, 0.7815], ["Se", "4i", 0.3647, 0, 0.7036]], "relaxed_in": "r²SCAN", "starting_structure": "a calculated one from the Alexandria database"}, "measured": ["The measured magnetic order is antiferromagnetic (quoted by Kitaoka and Yasuoka, Journal of the Physical Society of Japan, 1980).", "A real order can be non-collinear, or repeat over a longer distance than any of the few arrangements that are calculated."], "ground_state": {"method": "r²SCAN", "program": "dft", "energy_above_hull_meV_per_atom": 0}, "notes_on_the_results": {"notes": ["By their coarse meshes of k-points, the list's energies can be several meV off.", "The crystal's relaxation moved far from the starting structure.", "Spins are parallel out to 3.06 Å, and opposed in half of the V2–V2 pairs at 3.28 Å and in all of the V1–V1 pairs at 3.60 Å.", "This is the lowest state found from 19 collinear starts. The list's distances and energies, per V, are from rougher runs with fewer k-points, on the structure relaxed from parallel spins. With the two compared states relaxed and with the full k-points, this state lies 52 meV per V below parallel spins. The list leaves out further states, from +12.9 up.", "In its magnetic order, a distortion strains the crystal by up to 1.1% and shifts atoms by up to 0.04 Å, which is averaged out in the structure that is given. Before that averaging, V2 has 6 Se at 2.49 to 2.66 Å.", "The ground state's bands, in r²SCAN, touch or overlap only slightly, and that functional can close a real gap."]}}